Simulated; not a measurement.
{"formula": "TiTe2", "space_group": "P-3m1", "property": "relaxed structure and ground state", "method": {"name": "revPBE+D3", "program": "dft", "in_general": "The crystal is relaxed with density functional theory in a plane-wave PAW code, using revPBE+D3, with spin. That is revPBE, a GGA functional, with the D3(BJ) correction for dispersion forces. DFT starts from a learned potential's guess (PET-MAD or PET-OMat) where that lies near the starting structure, and from the starting structure too where the guess goes far. A few collinear magnetic orders are tried wherever a moment survives, and the relaxation keeps the starting symmetry unless such an order lowers it. All this is at 0 K, for perfectly ordered crystals, without zero-point energy, spin–orbit coupling or a Hubbard U."}, "values": {"volume_Å3_per_atom": 24.21, "density_g_per_cm3": 6.93, "formation_energy_eV_per_atom": -0.696, "band_gap_eV": 0.0, "magnetic_order": "none"}, "structure": {"cell": {"a": 3.658, "c": 6.269}, "sites": [["Ti", "1a", 0, 0, 0], ["Te", "2d", "1/3", "2/3", 0.2771]], "relaxed_in": "revPBE+D3", "starting_structure": "a measured one from the Crystallography Open Database", "before_relaxation": {"space_group": "P-3m1", "cell": {"a": 3.777, "c": 6.498}, "sites": [["Ti", "1a", 0, 0, 0], ["Te", "2d", "1/3", "2/3", 0.2628]]}}, "measured": ["Measured at an unlisted temperature: a = 3.777 Å and c = 6.498 Å (Arnaud and Chevreton, Journal of Solid State Chemistry, 1981; COD 1008063). The relaxed volume is 9.5% smaller. In the measured cell, the relaxed fractional coordinates put every atom within 0.10 Å of its measured place."], "notes_on_the_results": {"notes": ["Relaxed TiTe₂: space group P-3m1, 3 atoms in the primitive cell, 24.21 Å³ per atom, 6.93 g/cm³", "Neighbours: Ti has 6 Te at 2.73 Å [TiTe₆ octahedron, angles 84 to 96°]. Te has 3 Ti at 2.73 Å. The shortest Ti–Ti distance is 3.66 Å.", "The strongest bonds, judged by their lengths, form layers, and the shortest contact between those is Te–Te at 3.50 Å.", "Formation energy: −0.696 eV per atom, from ω-Ti (space group P6/mmm; revPBE+D3 puts this form 19 meV per atom lower than hcp Ti) and trigonal Te (space group P3_121).", "Magnetism: no moments. No lower state came from starting with parallel or opposed spins.", "Band gap (revPBE+D3): none, so it is a metal. The density of states at the Fermi level, averaged over about 0.1 eV, is 0.49 per eV per atom."]}, "run_times": {"this_calculation": ["revPBE+D3 single point, 9 runs: from 3 s (3 atoms, 450 k-points, light settings) to 12 s (6 atoms, 288 k-points, spin-polarised, light settings) on 4 vCPUs, summing to 60 s.", "revPBE+D3 relaxation, 2 runs (3 atoms): 8 s (600 k-points, 4 steps) and 14 s (576 k-points, 7 steps) on 4 vCPUs.", "revPBE+D3 relaxation (3 atoms, 3,564 k-points, 4 steps): 5 s on 16 vCPUs (AMD EPYC).", "revPBE+D3 single point with band energies (3 atoms, 756 k-points, bands at 375 k-points): 15 s on 4 vCPUs (AMD EPYC).", "s-dftd3, D3 dispersion energies at several volumes (3 atoms): 2 s on 4 vCPUs (AMD EPYC).", "Together these used 7.9 vCPU-minutes."]}}